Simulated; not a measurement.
{"formula": "MnPt3Al", "space_group": "C2/c", "property": "altermagnetism and spin splitting", "method": {"name": "r²SCAN", "program": "dft", "known_error": "Its classing of a given order agreed with a second analysis for all 137 antiferromagnets in our tests, so it is as sure as the calculated order and structure."}, "notes": ["These values belong to the calculated collinear order, which may well not be the real one, and another order would have others.", "The values leave out spin–orbit coupling.", "The remaining notes are on the crystal's structure and ground state.", "r²SCAN can give a metal moments that are too large, or that the real one lacks, and can choose the wrong order."], "caution": "The crystal's structure or ground state is in some doubt; see the notes after the results.", "structure": {"cell": {"a": 4.491, "b": 14.935, "c": 4.495, "beta": 102.05}, "sites": [["Mn", "4e", 0, 0.1487, 0.25], ["Pt", "4e", 0, 0.5607, 0.25], ["Pt", "4e", 0, 0.7501, 0.25], ["Pt", "4e", 0, 0.9402, 0.25], ["Al", "4e", 0, 0.3538, 0.25]], "relaxed_in": "r²SCAN", "starting_structure": "a calculated one from the Alexandria database"}, "values": {"is_altermagnet": false, "largest_spin_moment_within_a_sphere_μB": 3.9}, "ground_state": {"method": "r²SCAN", "program": "dft", "energy_above_hull_meV_per_atom": 71, "magnetic_order": "antiferromagnetic"}, "notes_on_the_results": {"notes": ["In the calculated order, spins are parallel out to 4.14 Å, and opposed in all of the Mn–Mn pairs at 4.49 Å and in all at 4.62 Å. The real crystal's pattern can be another.", "It isn't an altermagnet, since a translation takes one spin's atoms to the other's, which makes the two spins' bands the same at every k-point. None of the orders that were searched is one.", "The remaining notes are on the crystal's structure and ground state.", "A non-collinear magnetic order, of which none was calculated, is likely to be lower.", "In its magnetic order, a distortion strains the crystal by up to 0.3%, which is averaged out in the structure that is given."]}}